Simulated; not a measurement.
{"material": "amorphous Zr₀.₈Sr₀.₂O₁.₈ on monolayer MoS₂", "family": "amorphous insulators on monolayer channels", "design": {"channel": "MoS2", "host": "Zr", "guest": "Sr", "share": 0.2, "nitrogen": 0}, "what": "one periodic stack of amorphous Zr₀.₈Sr₀.₂O₁.₈ and monolayer MoS₂, with two interfaces", "formula": "Mo12Sr8Zr32H8O76S24", "method": "A stack is periodic, with one perfect trigonal prismatic sheet of 12 formula units between the two faces of a film of the insulator. The film was melted and quenched alone by the learned potential PET-MAD, with every mass set to 25 u, and four hydrogens on each face, which extra anions balance (two H₂O in an oxide). Restraints kept it within 21 Å, the anions apart, and each hydrogen on an anion near its face. That potential, with D3's dispersion, laid the sheet on the film and set the stack's height. Then r²SCAN+rVV10 relaxed its atoms for up to about eight steps at Γ, and r²SCAN at one other k-point lined up the sheet and the film's middle by the potentials at their atoms. The insulator's edges are medians over 6 cells of the glass alone, which PET-MAD quenched and r²SCAN relaxed. They are from PBE0 with 1/ε∞ of exact exchange, in one snapshot of PET-MAD's zero-point and 300 K vibrations. The sheet is cut from the 2H crystal, as r²SCAN+rVV10 relaxes that. Its edges are the free sheet's in HSE06, each moved as spin–orbit coupling moves r²SCAN's. The code is our DFT code, but for the crystal, the spin–orbit shifts and the glass's ε∞, which are VASP's.", "check_against_measurements": {"summary": "This method failed its check, against 20 barriers for holes by photoemission on MoS₂ and WS₂ of one or more layers. A change of insulator was 1.31 eV off (root mean square), where 0.5 was allowed and predicting no change gives 1.28. The values were 1.0 eV off, and the worst, one each of TiO₂ and ZnO, 2.5 eV. Three changes of channel on silica were 0.95 eV off, against 0.57. Six conduction edges by internal photoemission were from 0.4 eV too low to 1.4 eV too high. These figures are from before hydrogen was tethered to the anions in the melt. The channel's gap, which the barrier for electrons subtracts, is unchecked, as are the density, the permittivity and the bonds.", "properties": {}}, "caveats": ["The barriers rest on the dipoles of the film's faces, which the potential and the assumed amount of hydrogen set, and the standard errors leave that out. The potential feels no long-range field, and nothing keeps a film unpolarised. So a stack's barriers are for the film's middle, between faces whose own can differ by 2 eV. An insulator that is grown on a sheet may meet it quite differently, and its screening of the sheet's gap isn't included.", "A stack has a gap if r²SCAN gives it over 0.3 eV at its one k-point. The others are averaged in, and the mean is unsound if they are the majority.", "By our own rule, a cell is partly crystallised if its cations' strongest Bragg peak is over half a perfect crystal's. Glassy ones have 0.15 to 0.4 of it, and some lie between.", "The hybrid's gaps of these glasses can miss those of real films by about 2 eV either way. Silica's is 9.9 eV against a measured 8.9 (Afanas'ev and Stesmans, 2000).", "The quick quench leaves defects in some films, such as molecules of water, or silicon with under four anions."], "against_photoemission": "This very pair wasn't compared. In the check's ZrO₂ on monolayer MoS₂, the barrier for holes is 1.51 eV below one group's measured value. In the check's ZrO₂ on multilayer MoS₂, the barrier for holes is 0.23 eV above one group's measured value. Those two groups' measurements conflict by about 1.7 eV, once the calculated change with thickness is allowed for. This design may miss by another amount.", "this_stack": {"electron_barrier_ev": 3.117, "hole_barrier_ev": 0.621, "r2scan_gap_at_one_k_point_ev": 1.181}, "mean_of_all_stacks": {"electron_barrier_ev": 2.738, "hole_barrier_ev": 1.001, "percent_with_a_gap": 100.0}, "partly_crystallised": false, "strongest_bragg_peak_of_the_cations": 0.192, "closest_pair_across_without_hydrogen": {"atoms": "S–O", "angstrom": 2.82}, "hydrogens_on_no_anion": 0, "oxygens_with_two_or_more_hydrogens": 0, "quench_ps": 14.1, "structure_from_learned_potential": {"lattice_angstrom": [[11.0, 0.0, 0.0], [-5.5, 9.526, 0.0], [0.0, 0.0, 23.842]], "sites_fractional": [["Mo", 0.1726, 0.6497, 0.0528], ["S", 0.8396, 0.318, 0.9862], ["S", 0.8429, 0.3186, 0.1158], ["Mo", 0.3409, 0.9841, 0.0534], ["S", 0.0073, 0.6504, 0.9871], ["S", 0.0064, 0.6505, 0.1177], ["Mo", 0.1756, 0.1503, 0.0496], ["S", 0.8407, 0.8153, 0.9864], ["S", 0.8412, 0.8177, 0.1172], ["Mo", 0.3404, 0.4846, 0.0513], ["S", 0.008, 0.1504, 0.9849], ["S", 0.0105, 0.1502, 0.114], ["Mo", 0.5072, 0.8172, 0.0529], ["S", 0.1752, 0.4867, 0.986], ["S", 0.1735, 0.4828, 0.1169], ["Mo", 0.508, 0.3173, 0.052], ["S", 0.1752, 0.9815, 0.9864], ["S", 0.1728, 0.9853, 0.1168], ["Mo", 0.674, 0.6502, 0.0521], ["S", 0.3429, 0.3191, 0.9858], ["S", 0.3388, 0.3159, 0.1156], ["Mo", 0.8422, 0.9828, 0.051], ["S", 0.5083, 0.6516, 0.9869], ["S", 0.507, 0.6501, 0.1174], ["Mo", 0.6742, 0.1517, 0.0522], ["S", 0.3384, 0.8174, 0.9888], ["S", 0.34, 0.8168, 0.1184], ["Mo", 0.8399, 0.4846, 0.0518], ["S", 0.5062, 0.1488, 0.988], ["S", 0.5086, 0.1518, 0.118], ["Mo", 0.0068, 0.8161, 0.052], ["S", 0.6737, 0.4842, 0.9866], ["S", 0.6735, 0.4841, 0.1176], ["Mo", 0.0088, 0.3183, 0.0505], ["S", 0.6747, 0.9849, 0.9877], ["S", 0.6776, 0.9859, 0.1172], ["Zr", 0.2158, 0.4941, 0.4793], ["Sr", 0.8758, 0.1544, 0.7545], ["O", 0.4453, 0.1156, 0.6256], ["O", 0.1211, 0.9727, 0.3], ["Sr", 0.9132, 0.8491, 0.6211], ["O", 0.3828, 0.6091, 0.5384], ["Zr", 0.4975, 0.7574, 0.5916], ["Zr", 0.5004, 0.7104, 0.8242], ["O", 0.1566, 0.0643, 0.5774], ["O", 0.5753, 0.1191, 0.465], ["O", 0.4536, 0.9366, 0.3714], ["O", 0.1229, 0.5828, 0.6126], ["Zr", 0.1192, 0.6766, 0.4051], ["Zr", 0.1734, 0.6009, 0.7822], ["O", 0.0891, 0.1613, 0.806], ["Zr", 0.2742, 0.266, 0.4076], ["O", 0.2612, 0.7003, 0.4698], ["O", 0.0767, 0.3958, 0.7619], ["Zr", 0.5158, 0.1594, 0.5365], ["O", 0.2074, 0.1229, 0.4733], ["O", 0.7031, 0.683, 0.4657], ["O", 0.866, 0.5776, 0.626], ["O", 0.317, 0.4823, 0.7051], ["O", 0.9498, 0.9204, 0.5118], ["Zr", 0.7875, 0.8967, 0.4487], ["O", 0.7021, 0.2106, 0.5803], ["Zr", 0.7812, 0.7887, 0.7698], ["O", 0.2111, 0.3445, 0.549], ["O", 0.7917, 0.4609, 0.5057], ["O", 0.6824, 0.0351, 0.6667], ["O", 0.6541, 0.5012, 0.3818], ["O", 0.844, 0.3338, 0.6872], ["Zr", 0.5192, 0.2516, 0.781], ["Zr", 0.1436, 0.9185, 0.5012], ["O", 0.9097, 0.9566, 0.7213], ["O", 0.104, 0.6824, 0.8409], ["Zr", 0.844, 0.515, 0.7042], ["O", 0.3913, 0.3422, 0.6323], ["Zr", 0.0556, 0.1453, 0.5195], ["Zr", 0.8068, 0.1748, 0.2563], ["Zr", 0.5387, 0.9005, 0.7247], ["O", 0.8771, 0.2714, 0.3282], ["O", 0.346, 0.4005, 0.2484], ["O", 0.1636, 0.9341, 0.6861], ["O", 0.4955, 0.3228, 0.5247], ["Sr", 0.9459, 0.5436, 0.2896], ["O", 0.7335, 0.3246, 0.2449], ["O", 0.84, 0.0789, 0.4995], ["Zr", 0.1862, 0.7633, 0.6491], ["O", 0.5465, 0.9235, 0.5424], ["O", 0.0972, 0.7941, 0.5811], ["O", 0.5443, 0.5971, 0.6144], ["O", 0.6601, 0.691, 0.8394], ["O", 0.3053, 0.5359, 0.8237], ["O", 0.2337, 0.8995, 0.4247], ["O", 0.6763, 0.9251, 0.7866], ["O", 0.555, 0.7084, 0.7329], ["O", 0.0293, 0.4405, 0.5147], ["O", 0.5535, 0.0988, 0.7409], ["O", 0.0676, 0.6422, 0.7196], ["O", 0.3415, 0.9727, 0.5243], ["Zr", 0.6407, 0.2015, 0.6636], ["O", 0.6089, 0.3572, 0.6992], ["O", 0.1792, 0.7476, 0.3282], ["O", 0.3647, 0.7879, 0.7773], ["O", 0.3579, 0.1671, 0.37], ["O", 0.9725, 0.8273, 0.7998], ["O", 0.1831, 0.1935, 0.7052], ["O", 0.3149, 0.0912, 0.7879], ["O", 0.8958, 0.0381, 0.2935], ["O", 0.0865, 0.2706, 0.4446], ["Zr", 0.8111, 0.582, 0.4376], ["O", 0.0145, 0.7016, 0.4834], ["O", 0.5519, 0.8019, 0.437], ["Zr", 0.2838, 0.9683, 0.3367], ["Zr", 0.5978, 0.8941, 0.3414], ["Zr", 0.2712, 0.1297, 0.643], ["O", 0.9258, 0.4994, 0.3984], ["Zr", 0.971, 0.5709, 0.5521], ["Sr", 0.3318, 0.9352, 0.8591], ["Zr", 0.547, 0.6077, 0.3992], ["O", 0.9601, 0.141, 0.5989], ["O", 0.7521, 0.0405, 0.3956], ["Zr", 0.4241, 0.4403, 0.5545], ["Sr", 0.127, 0.1563, 0.2392], ["O", 0.3855, 0.4521, 0.4594], ["Zr", 0.7587, 0.0545, 0.5784], ["O", 0.4211, 0.0791, 0.2725], ["O", 0.9731, 0.2476, 0.212], ["O", 0.743, 0.6335, 0.7155], ["O", 0.4571, 0.6801, 0.3309], ["O", 0.4834, 0.8373, 0.882], ["Zr", 0.9575, 0.1552, 0.3639], ["Zr", 0.1055, 0.0116, 0.7607], ["O", 0.9528, 0.74, 0.3838], ["Sr", 0.5261, 0.3367, 0.3009], ["Zr", 0.913, 0.84, 0.3216], ["Sr", 0.8237, 0.2804, 0.4514], ["Zr", 0.2756, 0.4981, 0.3162], ["Sr", 0.112, 0.3709, 0.6411], ["O", 0.708, 0.8579, 0.597], ["O", 0.624, 0.9898, 0.268], ["Zr", 0.4374, 0.9035, 0.4578], ["O", 0.3935, 0.8044, 0.6548], ["O", 0.5367, 0.1871, 0.8594], ["O", 0.7497, 0.4139, 0.7913], ["O", 0.4064, 0.4357, 0.3557], ["O", 0.4463, 0.39, 0.7731], ["Zr", 0.5113, 0.5072, 0.6923], ["Zr", 0.2381, 0.3476, 0.7732], ["O", 0.7185, 0.7913, 0.3632], ["O", 0.1946, 0.5221, 0.3912], ["O", 0.1589, 0.2704, 0.3353], ["O", 0.854, 0.6948, 0.2683], ["O", 0.9643, 0.9943, 0.4024], ["O", 0.1398, 0.4977, 0.2581], ["H", 0.0862, 0.4107, 0.2354], ["H", 0.7159, 0.3403, 0.2067], ["H", 0.487, 0.0488, 0.2614], ["H", 0.365, 0.4462, 0.2125], ["H", 0.0412, 0.7183, 0.8295], ["H", 0.6173, 0.2269, 0.8835], ["H", 0.7853, 0.4575, 0.8271], ["H", 0.5503, 0.8762, 0.9124]]}, "structure_after_r2scan": {"lattice_angstrom": [[11.0, 0.0, 0.0], [-5.5, 9.526, 0.0], [0.0, 0.0, 23.842]], "sites_fractional": [["Mo", 0.149, 0.583, 0.0524], ["S", 0.8157, 0.2503, 0.9858], ["S", 0.8167, 0.2497, 0.1164], ["Mo", 0.3161, 0.9161, 0.0524], ["S", 0.9827, 0.5832, 0.9866], ["S", 0.9817, 0.5826, 0.118], ["Mo", 0.15, 0.0834, 0.0508], ["S", 0.8169, 0.7504, 0.986], ["S", 0.8162, 0.7494, 0.1179], ["Mo", 0.3162, 0.4178, 0.0509], ["S", 0.9828, 0.0828, 0.9857], ["S", 0.9846, 0.0844, 0.1165], ["Mo", 0.4828, 0.7507, 0.0521], ["S", 0.1494, 0.418, 0.9857], ["S", 0.1496, 0.4158, 0.1169], ["Mo", 0.4828, 0.2498, 0.0512], ["S", 0.1499, 0.9157, 0.986], ["S", 0.149, 0.9171, 0.1173], ["Mo", 0.6501, 0.5846, 0.0515], ["S", 0.3168, 0.2508, 0.9854], ["S", 0.3162, 0.2504, 0.1163], ["Mo", 0.8179, 0.9163, 0.0522], ["S", 0.4834, 0.5858, 0.9858], ["S", 0.4828, 0.5836, 0.1169], ["Mo", 0.6498, 0.0836, 0.0518], ["S", 0.3146, 0.7486, 0.9872], ["S", 0.3161, 0.7499, 0.1182], ["Mo", 0.8156, 0.4167, 0.0516], ["S", 0.482, 0.0814, 0.9866], ["S", 0.4834, 0.0842, 0.1176], ["Mo", 0.9822, 0.7496, 0.0519], ["S", 0.6497, 0.4175, 0.9859], ["S", 0.6485, 0.4168, 0.1169], ["Mo", 0.9834, 0.2505, 0.0512], ["S", 0.6524, 0.9172, 0.988], ["S", 0.6507, 0.9174, 0.1179], ["Zr", 0.2243, 0.5146, 0.4794], ["Sr", 0.8799, 0.1707, 0.753], ["O", 0.4496, 0.134, 0.6257], ["O", 0.1301, 0.9912, 0.3003], ["Sr", 0.9182, 0.8674, 0.6211], ["O", 0.3909, 0.6304, 0.5388], ["Zr", 0.5055, 0.7802, 0.5912], ["Zr", 0.5021, 0.7269, 0.8236], ["O", 0.1631, 0.0845, 0.5783], ["O", 0.5815, 0.1404, 0.4646], ["O", 0.4637, 0.9582, 0.3718], ["O", 0.1277, 0.6011, 0.6132], ["Zr", 0.1278, 0.6959, 0.4049], ["Zr", 0.1745, 0.6143, 0.7826], ["O", 0.09, 0.1764, 0.8067], ["Zr", 0.2856, 0.2866, 0.4084], ["O", 0.27, 0.7203, 0.4698], ["O", 0.079, 0.4107, 0.7626], ["Zr", 0.5219, 0.1779, 0.5368], ["O", 0.2169, 0.1442, 0.474], ["O", 0.7131, 0.7039, 0.4652], ["O", 0.8726, 0.5959, 0.6269], ["O", 0.32, 0.5017, 0.7078], ["O", 0.9585, 0.9424, 0.5117], ["Zr", 0.7959, 0.9174, 0.4492], ["O", 0.7079, 0.2311, 0.5812], ["Zr", 0.784, 0.8059, 0.7707], ["O", 0.2199, 0.3662, 0.5484], ["O", 0.8, 0.482, 0.5053], ["O", 0.6837, 0.0493, 0.6662], ["O", 0.6626, 0.5216, 0.3814], ["O", 0.846, 0.3497, 0.689], ["Zr", 0.5235, 0.2702, 0.7815], ["Zr", 0.1505, 0.9383, 0.5008], ["O", 0.9125, 0.972, 0.7211], ["O", 0.1083, 0.6987, 0.8422], ["Zr", 0.8477, 0.532, 0.7046], ["O", 0.3937, 0.3626, 0.6332], ["Zr", 0.0639, 0.1659, 0.52], ["Zr", 0.8216, 0.1947, 0.2575], ["Zr", 0.5402, 0.9183, 0.7251], ["O", 0.8939, 0.2944, 0.3285], ["O", 0.3565, 0.4199, 0.2479], ["O", 0.1676, 0.9522, 0.6864], ["O", 0.5029, 0.3423, 0.5267], ["Sr", 0.9552, 0.5675, 0.2896], ["O", 0.7489, 0.3453, 0.2443], ["O", 0.8489, 0.1011, 0.4997], ["Zr", 0.1901, 0.7814, 0.6493], ["O", 0.5529, 0.9471, 0.5426], ["O", 0.1024, 0.8126, 0.5807], ["O", 0.5491, 0.6189, 0.6165], ["O", 0.6642, 0.7127, 0.8411], ["O", 0.3076, 0.5531, 0.8257], ["O", 0.2407, 0.9193, 0.424], ["O", 0.6795, 0.9433, 0.7866], ["O", 0.5582, 0.7247, 0.735], ["O", 0.0379, 0.4619, 0.5142], ["O", 0.5538, 0.1137, 0.7413], ["O", 0.0713, 0.6587, 0.7202], ["O", 0.3476, 0.9916, 0.5239], ["Zr", 0.6436, 0.2179, 0.6639], ["O", 0.6105, 0.3726, 0.6999], ["O", 0.1911, 0.7666, 0.3278], ["O", 0.3659, 0.8029, 0.7773], ["O", 0.3671, 0.188, 0.3696], ["O", 0.9754, 0.8453, 0.8008], ["O", 0.1875, 0.2117, 0.7066], ["O", 0.3173, 0.1091, 0.7891], ["O", 0.9078, 0.0592, 0.2938], ["O", 0.0954, 0.2899, 0.4441], ["Zr", 0.8207, 0.6027, 0.4366], ["O", 0.0218, 0.7219, 0.4822], ["O", 0.5618, 0.8235, 0.4371], ["Zr", 0.293, 0.9867, 0.3367], ["Zr", 0.6064, 0.9145, 0.3416], ["Zr", 0.2769, 0.1497, 0.6438], ["O", 0.9353, 0.5188, 0.3982], ["Zr", 0.9782, 0.5912, 0.5516], ["Sr", 0.3351, 0.9501, 0.8564], ["Zr", 0.5562, 0.6293, 0.3994], ["O", 0.9675, 0.1631, 0.5994], ["O", 0.7624, 0.0615, 0.3955], ["Zr", 0.4332, 0.4624, 0.555], ["Sr", 0.1405, 0.1777, 0.2418], ["O", 0.3956, 0.4728, 0.46], ["Zr", 0.7666, 0.0764, 0.578], ["O", 0.4282, 0.0976, 0.2711], ["O", 0.9815, 0.2584, 0.2086], ["O", 0.7451, 0.6487, 0.7171], ["O", 0.4663, 0.7015, 0.3308], ["O", 0.4919, 0.8607, 0.8821], ["Zr", 0.9697, 0.1764, 0.3657], ["Zr", 0.108, 0.0276, 0.7608], ["O", 0.9614, 0.7571, 0.3809], ["Sr", 0.5365, 0.358, 0.3014], ["Zr", 0.9211, 0.8619, 0.321], ["Sr", 0.8303, 0.2996, 0.4505], ["Zr", 0.284, 0.5189, 0.3167], ["Sr", 0.1229, 0.3915, 0.6411], ["O", 0.7166, 0.8784, 0.593], ["O", 0.6362, 0.0153, 0.2686], ["Zr", 0.445, 0.9237, 0.4581], ["O", 0.3977, 0.8219, 0.6552], ["O", 0.5384, 0.2022, 0.8608], ["O", 0.7524, 0.4289, 0.7926], ["O", 0.4153, 0.4574, 0.3556], ["O", 0.4494, 0.4071, 0.7744], ["Zr", 0.5139, 0.5253, 0.6934], ["Zr", 0.2406, 0.3625, 0.7747], ["O", 0.7275, 0.8125, 0.3632], ["O", 0.2045, 0.5425, 0.391], ["O", 0.1693, 0.2908, 0.3353], ["O", 0.8633, 0.7197, 0.2658], ["O", 0.9736, 0.0125, 0.4026], ["O", 0.1501, 0.5179, 0.2565], ["H", 0.0994, 0.4339, 0.2327], ["H", 0.7287, 0.3602, 0.2063], ["H", 0.4983, 0.0707, 0.262], ["H", 0.3791, 0.4703, 0.2129], ["H", 0.0441, 0.7329, 0.8312], ["H", 0.626, 0.2409, 0.8808], ["H", 0.7864, 0.4768, 0.828], ["H", 0.5822, 0.9239, 0.8986]]}, "definitions": "The barrier for holes is the channel's valence edge less the insulator's, and that for electrons is the insulator's conduction edge less the channel's. By our own rule, the glass's valence edge passes over one filled level for every 20 anions, which in oxides usually puts it 0.2 to 0.7 eV under the highest, and with nitrogen can put it further. Its conduction edge passes over up to as many empty levels that are spread over fewer than ten atoms.", "run_times": ["r²SCAN and HSE06 on the channel in our DFT code, 2 runs (3 to 12 atoms): 8 to 30 s each on 16 vCPUs (AMD EPYC, Intel Xeon).", "melt, quench and vibrations of the glass with PET-MAD, 6 runs (98 atoms): 1,783 to 4,442 s each on 4 vCPUs (AMD EPYC).", "r²SCAN relaxation of the glass in our DFT code, 6 runs (98 atoms): 86 to 854 s each on 16 vCPUs (AMD EPYC).", "levels of the glass in our DFT code, once with HSE06 and twice with dielectric-dependent PBE0, 6 runs (98 atoms): 192 to 297 s each on 16 vCPUs (AMD EPYC, Intel Xeon).", "melt and quench of the film with PET-MAD, 16 runs (124 atoms): 1,060 to 4,736 s each on 4 vCPUs (AMD EPYC, Intel Xeon).", "relaxation of the sheet on the film with PET-MAD and D3, 16 runs (160 atoms): 455 to 1,430 s each on 4 vCPUs (AMD EPYC, Intel Xeon).", "r²SCAN+rVV10 relaxation of the stack in our DFT code, 16 runs (160 atoms): 55 to 274 s each on 16 vCPUs (AMD EPYC, Intel Xeon)."]}